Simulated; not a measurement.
{"formula": "Y5Sc4Pt4", "space_group": "I4/m", "property": "plasma frequency and Fermi velocity", "method": {"name": "r²SCAN", "program": "The DFT code and BoltzTraP2 26.3.1", "known_error": "In our tests on 28 metals, its plasma frequencies missed the measured ones by 13% in the median and were mostly too high, most of all in the magnets Fe and FeSn, at 1.7 and 2.6 times the measured."}, "notes": ["BoltzTraP2 interpolated the bands from 678 irreducible k-points. The sums over the Fermi surface are at 300 K, without spin–orbit coupling. The plasma frequency is Drude's, unscreened. All electrons are taken to have one mean free path λ, which isn't calculated. Correlations that make electrons heavier are left out.", "These are the figures of the magnetic order that is given, and can change much with that order."], "caution": "The crystal's structure or ground state is in some doubt; see the notes after the results.", "structure": {"cell": {"a": 11.509, "c": 4.567}, "sites": [["Y", "2a", 0, 0, 0], ["Y", "8h", 0.3095, 0.3719, 0], ["Sc", "8h", 0.1038, 0.5943, 0], ["Pt", "8h", 0.0789, 0.2576, 0]], "relaxed_in": "r²SCAN", "starting_structure": "a calculated one from the Alexandria database"}, "values": {"plasma_frequency_eV": 1.86, "rms_fermi_velocity_1e5_m_per_s": 1.77, "resistivity_times_mean_free_path_1e-16_ohm_m2": 27.1, "lowest_plasma_frequency_eV": 1.63, "highest_plasma_frequency_eV": 2.26, "resistivity_times_mean_free_path_along_best_axis_1e-16_ohm_m2": 19.3, "resistivity_times_mean_free_path_along_worst_axis_1e-16_ohm_m2": 34.1, "spin_polarisation_of_current_percent": 5}, "ground_state": {"method": "r²SCAN", "program": "dft", "energy_above_hull_meV_per_atom": 53, "magnetic_order": "ferromagnetic"}, "notes_on_the_results": {"notes": ["The plasma frequency is 1.63 eV in the ab plane and 2.26 along c, with a root mean square of 1.86.", "The resistivity times λ is 34.1 × 10⁻¹⁶ Ω m² in the ab plane and 19.3 along c, with a harmonic mean of 27.1.", "The mean plasma frequency is 1.35 eV for the majority spin and 1.28 eV for the minority spin, which add in squares. In these sums the two spins have 0.47 and 0.52 states per eV and atom, with root-mean-square velocities of 1.86 and 1.67 × 10⁵ m/s. With one relaxation time, the current's spin polarisation is 5%, in favour of the majority spin.", "The remaining notes are on the crystal's structure and ground state.", "DFT often gives a metal weak moments that the real one lacks, so this one's may not be real."]}, "run_times": {"this_property": ["r²SCAN single point with band energies, 8 runs (13 atoms, 324 k-points, spin-polarised): from 33 s (bands at 50 k-points) to 66 s (bands at 320 k-points) on 16 vCPUs (AMD EPYC), summing to 7.0 min.", "BoltzTraP2, band interpolation and Boltzmann transport, 4 runs (13 atoms): from 6 s (18 bands, 294 irreducible k-points) to 10 s (19 bands, 678 irreducible k-points) on 4 vCPUs (AMD EPYC), summing to 32 s.", "Together these used 1.9 vCPU-hours."]}}